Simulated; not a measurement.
{"series": "Zr in the voids of amorphous Ta–N", "what_changes": "the share of N", "about": "These values are gathered from the members' own records, and the series may have further members that aren't given here. A pair of members is compared in the methods that have both. The methods disagree on it if two put it in opposite orders, each by more than any stated margin, and it's otherwise too close to tell if one is within that margin. Signs are counted likewise. A percentage is null where the mean size is within the margin. Agreement between methods doesn't show that they're right.", "quantities": [{"quantity": "the mean solution energy of an extra atom that was put into a void, against its element, in eV", "methods_and_checks": ["Plane-wave PAW DFT, on paths that a learned potential proposed, in cells of 100 to 120 atoms that learned potentials quenched. The other methods are single points on them, and PBEsol's and RPBE's are scaled to their own volumes. This missed its check. It rests on three loose measurements of Cu's activation energy, with a mark of 25% on average. The last probably includes the energy of solution, and our mean top over the element is 58% under it. We found no value that we could use for amorphous Ta–N, Ta–Si–N, Ti–Si–N, W–N or a carbide. In 32 scored cases in metallic glasses the same barrier was on average 53% off, and too low in all. So these single hops' barriers and rates shouldn't be taken for those of long-range diffusion. No solution energy was checked. Sites differ, so in nitrides and carbides a case's mean solution energy has a standard error of about 0.24 eV (34% of its typical size), and its mean barrier one of 0.23 eV (18%). In other hosts those are 0.16 eV (26%) and 0.18 eV (16%)."], "members": [{"member": "amorphous Ta₄N", "note": "In 1 of 6 places it took a host atom's site.", "r²SCAN": 0.06, "PBEsol": -0.04, "RPBE": 0.12}, {"member": "amorphous Ta₂N", "note": "In 2 of 6 places it took a host atom's site. Its record has doubts on 3 of 6 places.", "r²SCAN": -0.66, "PBEsol": -0.85, "RPBE": -0.55}, {"member": "amorphous TaN", "note": "In 1 of 6 places it took a host atom's site. Its record has doubts on 2 of 6 places.", "r²SCAN": -1.06, "PBEsol": -1.54, "RPBE": -0.75}, {"member": "amorphous Ta₄N₅", "note": "Its record has doubts on 3 of 6 places.", "PBEsol": -1.85, "RPBE": -1.06}]}, {"quantity": "the mean barrier of the lowest single hop that was found from where it came to rest, in eV", "methods_and_checks": ["Plane-wave PAW DFT, on paths that a learned potential proposed, in cells of 100 to 120 atoms that learned potentials quenched. The other methods are single points on them, and PBEsol's and RPBE's are scaled to their own volumes. This missed its check. It rests on three loose measurements of Cu's activation energy, with a mark of 25% on average. The last probably includes the energy of solution, and our mean top over the element is 58% under it. We found no value that we could use for amorphous Ta–N, Ta–Si–N, Ti–Si–N, W–N or a carbide. In 32 scored cases in metallic glasses the same barrier was on average 53% off, and too low in all. So these single hops' barriers and rates shouldn't be taken for those of long-range diffusion. No solution energy was checked. Sites differ, so in nitrides and carbides a case's mean solution energy has a standard error of about 0.24 eV (34% of its typical size), and its mean barrier one of 0.23 eV (18%). In other hosts those are 0.16 eV (26%) and 0.18 eV (16%)."], "members": [{"member": "amorphous Ta₄N", "note": "In 1 of 6 places it took a host atom's site.", "r²SCAN": 2.24, "PBEsol": 2.19, "RPBE": 2.06}, {"member": "amorphous Ta₂N", "note": "In 2 of 6 places it took a host atom's site. Its record has doubts on 3 of 6 places.", "r²SCAN": 2.29, "PBEsol": 2.39, "RPBE": 2.06}, {"member": "amorphous TaN", "note": "In 1 of 6 places it took a host atom's site. Its record has doubts on 2 of 6 places.", "r²SCAN": 2.1, "PBEsol": 2.09, "RPBE": 1.83}, {"member": "amorphous Ta₄N₅", "note": "Its record has doubts on 3 of 6 places.", "r²SCAN": 1.49, "PBEsol": 1.65, "RPBE": 1.4}], "agreement": {"margin": 0.05, "all methods": {"on_each_member's_sign": {"agree": 4, "disagree": 0}, "on_each_pair's_order": {"agree": 5, "disagree": 0, "too_close_to_tell": 1}}, "PBEsol against r²SCAN": {"on_each_member's_sign": {"agree": 4, "disagree": 0}, "on_each_pair's_order": {"agree": 5, "disagree": 0, "too_close_to_tell": 1}, "mean_difference": 0.05, "mean_absolute_difference_as_percent_of_the_mean_size": 3.9, "mean_absolute_difference_in_changes_between_members_as_percent_of_their_mean_size": 29.1}, "RPBE against r²SCAN": {"on_each_member's_sign": {"agree": 4, "disagree": 0}, "on_each_pair's_order": {"agree": 5, "disagree": 0, "too_close_to_tell": 1}, "mean_difference": -0.193, "mean_absolute_difference_as_percent_of_the_mean_size": 9.5, "mean_absolute_difference_in_changes_between_members_as_percent_of_their_mean_size": 23.2}}}, {"quantity": "the mean energy at that hop's top, against the guest's element, in eV", "methods_and_checks": ["Plane-wave PAW DFT, on paths that a learned potential proposed, in cells of 100 to 120 atoms that learned potentials quenched. The other methods are single points on them, and PBEsol's and RPBE's are scaled to their own volumes. This missed its check. It rests on three loose measurements of Cu's activation energy, with a mark of 25% on average. The last probably includes the energy of solution, and our mean top over the element is 58% under it. We found no value that we could use for amorphous Ta–N, Ta–Si–N, Ti–Si–N, W–N or a carbide. In 32 scored cases in metallic glasses the same barrier was on average 53% off, and too low in all. So these single hops' barriers and rates shouldn't be taken for those of long-range diffusion. No solution energy was checked. Sites differ, so in nitrides and carbides a case's mean solution energy has a standard error of about 0.24 eV (34% of its typical size), and its mean barrier one of 0.23 eV (18%). In other hosts those are 0.16 eV (26%) and 0.18 eV (16%)."], "members": [{"member": "amorphous Ta₄N", "note": "In 1 of 6 places it took a host atom's site.", "r²SCAN": 2.3, "PBEsol": 2.16, "RPBE": 2.17}, {"member": "amorphous Ta₂N", "note": "In 2 of 6 places it took a host atom's site. Its record has doubts on 3 of 6 places.", "PBEsol": 1.53, "RPBE": 1.51}, {"member": "amorphous TaN", "note": "In 1 of 6 places it took a host atom's site. Its record has doubts on 2 of 6 places.", "PBEsol": 0.54, "RPBE": 1.08}, {"member": "amorphous Ta₄N₅", "note": "Its record has doubts on 3 of 6 places.", "r²SCAN": 0.14, "PBEsol": -0.2, "RPBE": 0.34}]}]}